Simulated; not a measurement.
{"formula": "YMgAgCd", "space_group": "F-43m", "property": "optical response and colour of a metal", "method": {"name": "r²SCAN", "program": "dft", "known_error": "In our tests on 21 metals, its reflectance near 633 nm missed the measured one by 4 percentage points in the median, but by 19 to 28 in copper, TiN and AuAl₂, and in an earlier test by 38 in VN."}, "notes": ["The spectrum is that of independent particles, without local fields or spin–orbit coupling. The free electrons' damping isn't calculated, but taken as 0.1 eV. The transitions between bands are smeared by 0.1 eV, and their lifetimes, which would smooth peaks and dips, are left out.", "A reflectance is a flat surface's at normal incidence, and the colour is that of its mirror reflection in daylight. They and ε are means over polarisations. The film is free-standing and has that mean ε, and the sunlight is AM1.5G. The sphere is far smaller than the wavelength, and a value for a range is a mean over photon energy. The dip is the lowest clear local minimum from 390 to 750 nm, and its place is only rough.", "r²SCAN puts the filled d bands of Ag too high, so any transitions from them begin too low, in a true metal by some tenths of an eV.", "The lowest plasmon is taken as the first energy at which ε₁ rises through zero with an ε₂ under 2, or under 5 if that zero is sharp. The strongest peak of energy loss can lie far higher. Over 8 eV ε₁ often grazes zero, so the plasmon can be many eV wide, and another zero could have counted. Its energy hasn't been tested against measurement."], "values": {"unscreened_plasma_energy_of_free_electrons_eV": 4.96, "lowest_plasmon_eV": 10.66, "interband_onset_eV": null, "reflectance_percent": {"450 nm": 44, "550 nm": 31, "633 nm": 49, "650 nm": 55}, "permittivity_at_633_nm": {"ε1": -3.2, "ε2": 6.6}, "dip_in_reflectance": {"wavelength_nm": 550, "reflectance_percent": 31}, "interband_ε2": {"0.5 eV": 44, "0.75 eV": 42, "1 eV": 29, "1.25 eV": 23, "1.5 eV": 17, "2 eV": 6.3, "3 eV": 15, "5 eV": 6.4}, "plasmonic_quality_−ε1/ε2_at_633_nm": 0.49, "colour_CIELAB": {"L*": 66, "a*": 15, "b*": -9, "C*": 17}, "sunlight_absorbed_by_an_opaque_piece_percent": 41, "daylight_through_a_10_nm_film_percent": 49, "absorption_of_a_small_sphere_in_water_um2_per_um3": {"400 to 700 nm": 21, "700 to 1350 nm": 6.2}, "mean_interband_ε2_from_800_to_2500_nm": 31}, "structure": {"cell": {"a": 7.058}, "sites": [["Y", "4a", 0, 0, 0], ["Mg", "4b", 0.5, 0.5, 0.5], ["Ag", "4c", 0.25, 0.25, 0.25], ["Cd", "4d", 0.75, 0.75, 0.75]], "relaxed_in": "r²SCAN", "starting_structure": "a calculated one from the Alexandria database"}, "ground_state": {"method": "r²SCAN", "program": "dft", "energy_above_hull_meV_per_atom": 0, "magnetic_order": "none"}, "notes_on_the_results": {"notes": ["The mean ε₁ first rises through zero at 2.13 eV, but with an ε₂ of 6.8 that is too damped to count as a plasmon. The lowest zero that is sharp, or has little loss, is the plasmon at 10.66 eV.", "Up to 8 eV, the mean ε₂ of the transitions between bands has local peaks of 47 at 0.6 eV and 15 at 3.2 eV. It is already over 1 at 0.3 eV, the lowest energy that is looked at, so no onset is given. A clear window, in which it stays under 1 just above the plasmon, is looked for only where the plasmon lies under 5 eV.", "Between 0.5 and 5 eV, a small sphere of it in water absorbs with its most prominent peak at 1.96 eV, where its cross-section for each volume is 32 μm² per μm³ and ε is −3.2 + 6.6i. By 5 eV that cross-section has risen further, to 79. The sphere's plasmon needs ε₁ near −3.5 and a small ε₂."]}, "run_times": {"this_property": ["r²SCAN single point with independent-particle optics (4 atoms, 9×9×9 k-mesh, 62 bands, k·p interpolation between the k-points): 39 s on 4 vCPUs (Intel Xeon)."]}}